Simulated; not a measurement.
{"material": "amorphous Si₂N₂O", "defect": "C in place of N", "method": "These results are calculated by density functional theory, in the hybrid HSE06 unless a key names another functional. The film is modelled by 6 periodic cells, with no surface, which were chosen from 32 for a low energy, a wide gap and few dangling bonds. First the learned potential PET-MAD-S 1.6 quenched 1 from the melt at about 60 K/ps, with springs to keep hot anions from pairing; learned NEP potentials quenched 5 from the melt at about 4 K/ps and a chosen density, with springs against gas molecules, and the learned PET-MAD-S 1.6 annealed those. r²SCAN then aged each by keeping whichever of over 100 local disturbances lowered it, and r²SCAN+rVV10 relaxed it to zero stress. Plain r²SCAN then relaxed its atoms once more. Each site is a random N atom of a cell. The film only relaxes about the defect, and isn't melted or annealed with it, so an impurity that was there during growth may be bonded otherwise. Our plane-wave PAW DFT code relaxed each charge at fixed volume and spin, first in r²SCAN (500 eV) from distorted starts and from the neighbouring charges' structures, and then in HSE06 (450 eV) from the best of those, at the k-point (¼, ¼, ¼), with Γ too for the band edges. Spin–orbit coupling and zero-point motion are left out. Charged cells have Kumagai and Oba's correction, and vertical levels that of Gake et al., both in our own code, with the film's dielectric constants from perturbation theory in r²SCAN, at Γ in one to three of its cells.", "known_error": "In our tests, mostly on vacancies, H and main-group guests in oxides and nitrides, a site's thermodynamic level in HSE06 moved by 0.05 eV in VASP at the same structures (root mean square), by 0.2 in a cell four times as large, and by 0.2 with 60% more starts, which moved a mean of six sites by 0.1. Most hardly moved, and a few by 1 eV or more. Those starts moved HSE06's vertical levels by 0.4 eV, and formation energies in both HSE06 and r²SCAN by 0.2, apart from two sites in Si₃N₄. Where we compared them, HSE06's gaps of such cells lay from about 1.5 eV under measured ones (SiO₂ and AlN) to about 1 over (Nb₂O₅), so whether a level near an edge is in a real film's gap isn't settled.", "check_against_measurements": "We found no measured level of an identified defect in an amorphous nitride. In HSE06, eleven vertical levels in amorphous oxides were 0.9 eV from measured absorption, photoemission and detrapping energies (root mean square), which misses our bar of 0.6, though an absorption also has the attraction that these leave out. The error in a change was 1.2 eV, against 2.1 for predicting none. HSE06's thermodynamic levels in two silicate glasses failed against redox potentials in melts: under 80% of pairs were in order, and changes were worse than predicting none. A melt compensates each charge and these cells don't, and the errors follow the defect's charge, by about 1 eV for each unit.", "warnings": ["Some of these results are doubtful; see the notes after them."], "definitions": "A level is the Fermi level at which two relaxed charges are equal in energy, whatever barrier lies between them. A vertical level keeps the atoms of its first charge, and has no attraction between electron and hole. Each method's edges are its own highest filled and lowest empty levels of the same cell with nothing added. They can be tail states, and they and the film's own traps can lie on the miscoordinated atoms that a fast quench leaves. U is the level at which a charge gains an electron less that at which it loses one. It is given only at sites where every carrier is on or beside the defect, so its mean needn't be the difference of the mean levels. A carrier counts as spread if under about half of it lies in a sphere of 15 atoms' volume. So small a cell can't hold a shallow, hydrogen-like state. A state with no unpaired electron is spin-restricted. Each method has its own state of each charge, which is the lowest that it found, except that one with a spread carrier has to be 0.7 eV lower to count, and one with a carrier trapped elsewhere 0.5 eV. Charges that weren't tried can be lower, as the film itself can trap further carriers. A bond is any contact within 0.45 Å of the covalent radii's sum that no third atom bridges at over 80°. Formation energies have the Fermi level at the method's own valence edge, and exchange atoms with graphite and N₂ molecules. They leave out what the glass itself gained, where undoing the defect shows a gain. An atom's spin or share is that in its Voronoi cell.", "charges_tried": ["+2", "+1", "0", "−1"], "site": "1 of 6", "place_angstrom": [8.3, 6.75, 2.13], "bonds_of_the_N_that_was_there_in_r2scan": "Si at 1.74, Si at 1.79, Si at 1.83 Å", "the_host_cells_atoms_by_number_of_bonds_in_r2scan": {"N": {"3": 44}, "O": {"2": 22}, "Si": {"4": 44}}, "structure_before_relaxing_made_from_the_r2scan_host": {"lattice_angstrom": [[11.022, -0.137, 0.061], [-0.137, 10.921, 0.035], [0.061, 0.035, 10.791]], "positions_angstrom": {"N1": [3.45, 0.89, 3.95], "N2": [7.99, 3.3, 9.17], "N3": [1.53, 9.65, 4.34], "N4": [6.12, 5.06, 7.89], "N5": [3.49, 0.44, 9.02], "N6": [10.26, 2.83, 3.14], "N7": [5.55, 7.4, 6.23], "N8": [6.37, 1.04, 4.39], "N9": [5.03, 4.61, 10.49], "N10": [3.64, 9.05, 10.58], "N11": [4.93, 0.68, 6.58], "N12": [4.88, 2.7, 8.5], "N13": [4.54, 2.79, 2.05], "N14": [6.62, 2.12, 0.44], "N15": [1.38, 8.79, 1.58], "N16": [0.16, 9.2, 6.72], "N17": [6.08, 4.74, 2.17], "N18": [4.64, 6.94, 9.14], "N19": [0.5, 1.02, 10.42], "N20": [4.67, 9.4, 4.94], "N21": [1.73, 7.89, 9.53], "N22": [10.86, 1.03, 7.78], "N23": [0.22, 6.28, 5.93], "N24": [6.95, 2.76, 6.6], "N25": [2.53, 2.38, 7.16], "N26": [7.3, 9.43, 4.46], "N27": [10.36, 9.59, 9.31], "N28": [8.84, 5.11, 7.34], "N29": [10.56, 7.89, 3.03], "N30": [3.05, 0.75, 0.91], "N31": [2.53, 7.8, 6.18], "N32": [10.37, 7.36, 0.24], "N33": [9.1, 0.98, 10.05], "N34": [9.21, 7.87, 5.26], "N35": [0.75, 1.43, 5.12], "N36": [8.6, 5.72, 10.04], "N37": [2.05, 6.96, 3.7], "N38": [0.64, 3.85, 7.04], "N39": [9.26, 0.19, 4.24], "N40": [9.79, 4.44, 0.94], "N41": [3.1, 6.57, 0.95], "N42": [4.09, 9.12, 7.78], "N43": [10.11, 7.2, 8.21], "O44": [8.88, 10.09, 6.84], "O45": [9.87, 9.85, 1.2], "O46": [10.54, 3.34, 9.5], "O47": [2.37, 10.61, 6.56], "O48": [6.84, 0.93, 8.58], "O49": [6.06, 7.17, 3.55], "O50": [3.49, 4.93, 3.18], "O51": [5.25, 3.57, 4.64], "O52": [3.29, 4.76, 8.22], "O53": [2.64, 5.07, 5.75], "O54": [0.96, 5.16, 2.22], "O55": [7.74, 3.3, 3.99], "O56": [2.48, 2.73, 9.91], "O57": [1.22, 2.88, 1.32], "O58": [0.76, 0.7, 2.84], "O59": [7.61, 0.08, 2.02], "O60": [5.17, 0.2, 2.26], "O61": [9.73, 3.52, 5.61], "O62": [5.55, 10.76, 10.72], "O63": [5.86, 6.99, 0.84], "O64": [9.43, 5.41, 3.97], "O65": [7.38, 7.38, 8.23], "Si66": [5.92, 6.76, 7.84], "Si67": [9.25, 3.81, 4.11], "Si68": [10.39, 4.69, 6.56], "Si69": [5.65, 3.52, 0.91], "Si70": [5.9, 1.73, 7.52], "Si71": [6.59, 2.67, 4.93], "Si72": [6.59, 6.4, 2.18], "Si73": [6.31, 0.56, 1.16], "Si74": [4.82, 4.06, 3.15], "Si75": [1.79, 0.45, 4.12], "Si76": [10.37, 7.54, 6.53], "Si77": [-0.01, 8.1, 9.4], "Si78": [3.89, 10.71, 10.58], "Si79": [7.62, 0.06, 3.66], "Si80": [3.29, 2.1, 8.67], "Si81": [8.79, 9.6, 5.28], "Si82": [3.92, 1.23, 2.32], "Si83": [9.26, 6.14, 0.75], "Si84": [4.81, 4.37, 8.78], "Si85": [4.87, 0.24, 4.88], "Si86": [9.22, 4.12, 10.12], "Si87": [6.03, 8.3, 4.73], "Si88": [10.08, 10.69, 10.61], "Si89": [1.87, 6.44, 5.35], "Si90": [4.15, 8.36, 6.25], "Si91": [1.65, 9.28, 5.99], "Si92": [9.28, 7.0, 3.66], "Si93": [0.86, 2.12, 6.69], "Si94": [7.5, 4.04, 7.65], "Si95": [10.61, 1.26, 3.86], "Si96": [2.34, 4.12, 7.06], "Si97": [3.67, 10.72, 7.55], "Si98": [4.69, 6.29, 10.82], "Si99": [10.53, 1.73, 9.34], "Si100": [10.69, 8.48, 1.47], "Si101": [2.33, 8.04, 0.41], "Si102": [8.66, 6.42, 8.5], "Si103": [7.6, 1.76, 9.76], "Si104": [0.05, 3.86, 1.82], "Si105": [10.28, 10.24, 7.7], "Si106": [1.23, 8.39, 3.25], "Si107": [1.76, 1.75, 0.3], "Si108": [2.42, 5.86, 2.42], "Si109": [3.47, 8.23, 9.07], "C110": [8.3, 6.75, 2.13]}}, "gap_in_hse06_ev": 5.14, "gap_in_r2scan_ev": 4.16, "levels": [{"charges": "+2/+1", "above_valence_edge_in_hse06_ev": 0.03, "below_conduction_edge_in_hse06_ev": 5.11, "above_valence_edge_in_r2scan_ev": -0.58}, {"charges": "+1/0", "above_valence_edge_in_hse06_ev": 0.59, "below_conduction_edge_in_hse06_ev": 4.55, "above_valence_edge_in_r2scan_ev": -0.22}, {"charges": "0/−1", "above_valence_edge_in_hse06_ev": 2.35, "below_conduction_edge_in_hse06_ev": 2.79, "above_valence_edge_in_r2scan_ev": 1.74}], "vertical_levels": [{"from_charge": "+2", "to_charge": "+1", "above_valence_edge_in_hse06_ev": 2.83, "below_conduction_edge_in_hse06_ev": 2.3}, {"from_charge": "+1", "to_charge": "0", "above_valence_edge_in_hse06_ev": 4.42, "below_conduction_edge_in_hse06_ev": 0.71}, {"from_charge": "0", "to_charge": "−1", "above_valence_edge_in_hse06_ev": 3.38, "below_conduction_edge_in_hse06_ev": 1.75}, {"from_charge": "−1", "to_charge": "0", "above_valence_edge_in_hse06_ev": 1.35, "below_conduction_edge_in_hse06_ev": 3.78}], "u_by_charge_in_hse06_ev": {"+1": 0.56, "0": 1.76}, "states_in_hse06": [{"charge": "+2", "unpaired_electrons": 1, "carriers": "on or beside the defect", "lowest_of_the_charges_tried_at_fermi_levels": "below 0.03 eV", "formation_energy_in_r2scan_ev": 3.81, "correction_included_in_hse06_ev": 0.88, "bonds_of_the_added_C": "N at 1.48, Si at 1.82, Si at 1.90 Å", "new_bonds_between_anions": ["N29–C110 at 1.48 Å"], "atoms_with_most_spin": [{"atom": "C110", "spin": 0.73}], "other_minima": [{"uncorrected_energy_over_this_in_hse06_ev": 0.74, "unpaired_electrons": 3, "carriers": "some trapped elsewhere in the film"}], "unpaired_electrons_tried_in_either_method": [1, 3], "starts": {"HSE06": 2, "r²SCAN": 13}, "largest_force_ev_per_angstrom": 0.018, "relaxed_positions_of_atoms_that_moved_over_0.15_angstrom": {"N15": [1.22, 8.64, 1.63], "N16": [0.3, 9.25, 6.83], "N23": [0.05, 6.36, 5.53], "N29": [9.55, 7.44, 2.67], "N32": [10.48, 7.3, 0.15], "N34": [9.4, 8.05, 5.35], "N36": [8.71, 5.63, 9.87], "N40": [9.85, 4.35, 0.81], "N43": [10.24, 7.11, 8.16], "O55": [7.69, 3.13, 3.93], "O64": [9.04, 5.35, 4.03], "Si76": [10.5, 7.66, 6.6], "Si83": [9.39, 6.02, 0.52], "Si86": [9.27, 4.02, 10.0], "Si92": [9.73, 6.79, 4.26], "Si100": [10.5, 8.32, 1.49], "Si106": [1.76, 8.55, 3.2], "C110": [8.48, 6.75, 1.92]}}, {"charge": "+1", "unpaired_electrons": 0, "carriers": "on or beside the defect", "lowest_of_the_charges_tried_at_fermi_levels": "above 0.03 eV and below 0.59 eV", "formation_energy_in_r2scan_ev": 3.23, "correction_included_in_hse06_ev": 0.27, "bonds_of_the_added_C": "O at 1.61, Si at 1.88, Si at 1.91, Si at 1.95 Å", "new_bonds_between_anions": ["O64–C110 at 1.62 Å"], "other_minima": [{"uncorrected_energy_over_this_in_hse06_ev": 0.36, "unpaired_electrons": 2, "carriers": "some trapped elsewhere in the film"}], "unpaired_electrons_tried_in_either_method": [0, 2], "starts": {"HSE06": 2, "r²SCAN": 13}, "largest_force_ev_per_angstrom": 0.013, "relaxed_positions_of_atoms_that_moved_over_0.15_angstrom": {"O61": [9.7, 3.88, 5.34], "O64": [9.04, 5.51, 3.49], "Si67": [9.14, 3.82, 3.87], "Si72": [6.49, 6.3, 2.26], "Si83": [9.39, 6.06, 0.71], "Si92": [9.31, 7.25, 3.77], "C110": [8.39, 6.45, 2.34]}}, {"charge": "0", "unpaired_electrons": 1, "carriers": "on or beside the defect", "lowest_of_the_charges_tried_at_fermi_levels": "above 0.59 eV and below 2.35 eV", "formation_energy_in_r2scan_ev": 3.01, "bonds_of_the_added_C": "Si at 1.84, Si at 1.89, Si at 1.89 Å", "atoms_with_most_spin": [{"atom": "C110", "spin": 0.8}], "unpaired_electrons_tried_in_either_method": [1], "starts": {"HSE06": 1, "r²SCAN": 12}, "largest_force_ev_per_angstrom": 0.039}, {"charge": "−1", "unpaired_electrons": 0, "lowest_of_the_charges_tried_at_fermi_levels": "above 2.35 eV", "formation_energy_in_r2scan_ev": 4.75, "correction_included_in_hse06_ev": 0.28, "bonds_of_the_added_C": "Si at 1.77, Si at 1.81, Si at 1.82 Å", "unpaired_electrons_tried_in_either_method": [0], "starts": {"HSE06": 1, "r²SCAN": 7}, "largest_force_ev_per_angstrom": 0.043}], "notes_on_the_results": {"warnings": ["In Si₃N₄, in both HSE06 and r²SCAN, a longer search lowered a few sites of defects in place of N by 2 eV or more, as the network rebonded about them, so these formation energies are the least settled."]}}